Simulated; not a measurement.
{"formula": "ZnSnO3", "space_group": "R3c", "property": "refractive index and optical absorption", "method": {"name": "r²SCAN by independent particles, moved to HSE06's gap, without excitons, local fields, phonons or spin–orbit coupling", "program": "our DFT code", "known_error": "In our tests on 54 crystals with direct gaps over 1.2 eV, it missed the refractive index measured below the gap by 3% on average, while Abbe numbers were about a quarter too high, and absorption near the edge was often only half the measured."}, "notes": ["The onsets share the error of HSE06's gap. In our tests on 31 oxides and halides of Zn, Cd, Ga, In, Ge, Sn or Sb, HSE06's gap was nearly always narrower than the measured one, by 0.55 eV on average.", "The remaining notes are on the crystal's structure and ground state.", "The gap of an oxide of Zn, Cd, In or tetravalent Sn in r²SCAN is often half the real one."], "caution": "The crystal's structure or ground state is in some doubt; see the notes after the results.", "values": {"refractive_index_at_long_wavelengths": 1.97, "electronic_permittivity": 3.9, "refractive_index_at_589_nm": 2.02, "refractive_index_at_589_nm_by_polarisation": {"across c": 2.03, "along c": 2.0}, "birefringence_at_long_wavelengths": 0.034, "birefringence_at_589_nm": 0.034, "abbe_number": 29, "onset_of_direct_absorption_at_1_per_μm_eV": 3.72, "onset_above_band_gap_eV": 0.58, "onset_of_direct_absorption_at_10_per_μm_eV": 4.4, "direct_absorption_at_589_nm_per_μm": 0, "efficiency_of_an_ideal_solar_cell_0.5_μm_thick_by_direct_absorption_percent": 0.8}, "structure": {"cell": {"a": 5.27, "c": 14.021}, "sites": [["Zn", "6a", 0, 0, 0], ["Sn", "6a", 0, 0, 0.2179], ["O", "18b", 0.0358, 0.3569, 0.2876]], "relaxed_in": "r²SCAN", "starting_structure": "a calculated one from the Materials Project"}, "ground_state": {"method": "r²SCAN", "program": "our DFT code", "energy_above_hull_meV_per_atom": 32, "magnetic_order": "none"}, "notes_on_the_results": {"notes": ["Every transition is moved up by 1.15 eV, which makes the least direct gap 3.15 eV, as in HSE06. That is also its band gap.", "The transition across r²SCAN's least direct gap, at Γ, is weak: its Kane energy 2|p|²/m is 0.06 eV, as a mean over polarisations (0.09 across c and 0.00 along c). That is summed over the 2 transitions within about 0.03 eV of the lowest. The first transition at that point whose mean Kane energy is 1 eV or more lies 0.58 eV higher.", "Direct absorption that is under 1 per μm, but can still matter in a thick piece, begins at the least direct gap of 3.15 eV.", "Some polarisation reaches 1 per μm at 3.71 eV, and at 3.81 eV all of them do, a spread of 0.10 eV. By axis, it is first reached at 3.81 eV across c and 3.71 eV along c.", "Up to 10 eV, the mean ε₂, smoothed, has a peak of 3.9 at 9.0 eV.", "Sunlight (AM1.5G) offers 1.2 mA/cm² above the band gap of 3.15 eV, of which a film 500 nm thick on a mirror, with no reflection at its front, absorbs 0.3. With only the radiative loss of a perfect absorber with that gap, a film's efficiency would be 0.8%.", "The remaining notes are on the crystal's structure and ground state.", "Only estimates put some other structures of this formula higher, so one may still be lower. They rest partly on a stored DFT result in VASP's r²SCAN+rVV10, shifted by a fit to the scale of our DFT code's r²SCAN, and partly on a structure that a learned potential relaxed, and DFT didn't."]}, "run_times": {"this_property": ["Our DFT code, HSE06 single point (10 atoms, 108 k-points): 18 s on 16 vCPUs (AMD EPYC).", "Our DFT code, r²SCAN single point with independent-particle optics, 2 runs (10 atoms, 162 k-points): 6 s (1 k-point for the optics, 15 empty bands) and 3.3 min (27 empty bands) on 4 vCPUs (AMD EPYC).", "Together these used 19 vCPU-minutes."]}}